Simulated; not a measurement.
{"formula": "AgSH", "space_group": "Aem2", "property": "relaxed structure and formation energy", "method": {"name": "r²SCAN+rVV10", "program": "dft", "known_error": "On layered crystals in our tests, it missed measured formation enthalpies by 0.08 eV per atom and volumes by 1.9% on average. Its competing phases and elements may have used any of our builds. Put on one zero, their energies agreed within 0.13 meV per atom in nine of ten, but about one magnetic run in fifty ended in another state."}, "notes": ["A learned potential took the relaxation's first steps, and DFT finished it. No distortion of lower symmetry was looked for, except any that an order of spins or orbitals brings, so the crystal may be unstable against one.", "The hull is built from a list of measured and predicted phases of these elements, in the same method. Most of those were relaxed by a learned potential and then loosely by DFT, which in a few left the potential's cell as it was.", "In our tests the cohesive energies of 22 transition metals missed by 0.4 eV per atom on average, and a compound carries its elements' errors in proportion.", "The formation energy leaves out zero-point energy, which matters with so much hydrogen.", "The formation energy is relative to fcc Ag, H₂ molecules and orthorhombic S₈.", "Our list of phases has no other structure of this formula, so none was compared.", "r²SCAN+rVV10 puts Cu's and Ag's filled d levels too high, so such a compound's gap is typically 0.6 to 1.1 eV too narrow, and can close."], "caution": "Some of these results are doubtful; see the notes after them.", "structure": {"cell": {"a": 5.887, "b": 6.213, "c": 5.946}, "sites": [["Ag", "4a", 0, 0, 0], ["H", "4c", 0.3826, 0.25, 0.1903], ["S", "4c", 0.3055, 0.25, 0.9757]], "relaxed_in": "r²SCAN+rVV10", "before_relaxation": {"source": "a calculated one from the Open Quantum Materials Database", "space_group": "Aem2", "cell": {"a": 5.155, "b": 7.359, "c": 6.209}, "sites": [["Ag", "4a", 0, 0, 0], ["H", "4c", 0.3991, 0.25, 0.179], ["S", "4c", 0.2943, 0.25, 0.9761]]}}, "values": {"formation_energy_eV_per_atom": -0.118, "energy_above_hull_meV_per_atom": 24, "cohesive_energy_eV_per_atom": 2.98, "band_gap_eV": 1.78, "gap_is_direct": false, "least_direct_gap_eV": 2.14, "density_g_per_cm3": 4.3, "volume_Å3_per_atom": 18.12, "magnetic_order": "none", "dimensions_of_bonding": 2, "is_polar": true, "nearest_neighbours_Å": {"H–S": 1.35, "Ag–S": 2.38}, "neighbours": {"Ag": "2 S at 2.38 Å (173° apart) and 4 Ag (2 at 2.97 and 2 at 3.11 Å)", "H": "1 S at 1.35 Å, facing 1 S at 2.50 Å (S–H···S 152°)", "S": "1 H at 1.35 Å and 2 Ag at 2.38 Å (Ag–S–Ag 81°)"}, "lowest_mixture_of_other_formulas": [{"formula": "Ag2S", "space_group": "P2_1/c", "share_of_atoms": 0.5, "formation_energy_eV_per_atom": -0.107, "structure_is_from": "the Materials Project"}, {"formula": "H2S", "space_group": "Pbcm", "share_of_atoms": 0.5, "formation_energy_eV_per_atom": -0.175, "structure_is_from": "the Materials Project"}], "energy_above_that_mixture_meV_per_atom": 24}, "notes_on_the_results": {"notes": ["The crystal's relaxation moved far from the starting structure.", "The strongest bonds, judged by their lengths, form layers, and the shortest contact between those is H–S at 2.50 Å. Between atoms other than H it is S–S at 3.75 Å.", "No moments survive from a start with parallel spins.", "The band gap is indirect, from the zone-boundary point k = (0.5, 0, 0) to the zone-boundary point k = (0, 1, 0). The least direct gap lies at the zone-boundary point k = (0, 1, 0). Here k is in the reciprocal axes of the conventional cell."]}, "run_times": {"relaxation_and_ground_state": ["The learned potential PET-MAD, first guess at the structure, which DFT may not use (6 atoms): 13 s on 4 vCPUs (AMD EPYC).", "r²SCAN+rVV10 single point (6 atoms, 96 k-points, spin-polarised): 9 s on 4 vCPUs (Intel Xeon).", "r²SCAN+rVV10 relaxation, 2 runs (6 atoms, 96 k-points): 9 s (4 steps) and 21 s (12 steps) on 4 vCPUs.", "r²SCAN+rVV10 relaxation (6 atoms, 392 k-points, 4 steps): 7 s on 16 vCPUs (AMD EPYC).", "r²SCAN+rVV10 single point with band energies, 3 runs (6 atoms, 96 k-points): from 8 s (bands at 15 k-points) to 13 s (bands at 110 k-points) on 4 vCPUs (Intel Xeon), summing to 29 s.", "Together these used 7.3 vCPU-minutes."]}}